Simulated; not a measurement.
{"formula": "Sr6Ag2Al", "space_group": "Fmmm", "property": "optical response and colour of a metal", "method": {"name": "r²SCAN", "program": "dft", "known_error": "In our tests on 21 metals, its reflectance near 633 nm missed the measured one by 4 percentage points in the median, but by 19 to 28 in copper, TiN and AuAl₂, and in an earlier test by 38 in VN."}, "notes": ["The spectrum is that of independent particles, without local fields or spin–orbit coupling. The free electrons' damping isn't calculated, but taken as 0.1 eV. The transitions between bands are smeared by 0.1 eV, and their lifetimes, which would smooth peaks and dips, are left out.", "A reflectance is a flat surface's at normal incidence, and the colour is that of its mirror reflection in daylight. They and ε are means over polarisations. The film is free-standing and has that mean ε, and the sunlight is AM1.5G. The sphere is far smaller than the wavelength, and a value for a range is a mean over photon energy.", "r²SCAN puts the filled d bands of Ag too high, so any transitions from them begin too low, in a true metal by some tenths of an eV. Local fields would change ε most for light polarised perpendicular to its layers.", "The lowest plasmon is taken as the first energy at which ε₁ rises through zero with an ε₂ under 2, or under 5 if that zero is sharp. The strongest peak of energy loss can lie far higher."], "structure": {"cell": {"a": 5.613, "b": 14.534, "c": 16.893}, "sites": [["Sr", "8h", 0, 0.3667, 0], ["Sr", "16m", 0, 0.1298, 0.1681], ["Ag", "8i", 0, 0, 0.3402], ["Al", "4a", 0, 0, 0]], "relaxed_in": "r²SCAN", "starting_structure": "a calculated one from the Alexandria database"}, "values": {"unscreened_plasma_energy_of_free_electrons_eV": 2.54, "least_unscreened_plasma_energy_over_polarisations_eV": 1.97, "polarisation_of_plasmon_and_onset": "along b", "lowest_plasmon_eV": 7.44, "interband_onset_eV": null, "reflectance_percent": {"450 nm": 38, "550 nm": 69, "633 nm": 70, "650 nm": 70}, "permittivity_at_633_nm": {"ε1": -9.6, "ε2": 7.7}, "interband_ε2": {"0.5 eV": 89, "0.75 eV": 34, "1 eV": 20, "1.25 eV": 17, "1.5 eV": 15, "2 eV": 6.9, "3 eV": 3.8, "5 eV": 3.0}, "plasmonic_quality_−ε1/ε2_at_633_nm": 1.2, "colour_CIELAB": {"L*": 86, "a*": -5, "b*": 26, "C*": 26}, "sunlight_absorbed_by_an_opaque_piece_percent": 36, "daylight_through_a_10_nm_film_percent": 58, "width_of_hyperbolic_range_eV": 0.0, "absorption_of_a_small_sphere_in_water_um2_per_um3": {"400 to 700 nm": 51, "700 to 1350 nm": 7.6}, "mean_interband_ε2_from_800_to_2500_nm": 29}, "ground_state": {"method": "r²SCAN", "program": "dft", "energy_above_hull_meV_per_atom": 40, "magnetic_order": "none"}, "notes_on_the_results": {"notes": ["The free electrons' plasma energy is 2.54 eV (2.1 along a, 3.3 along b and 2.0 along c). The plasmon is given for light polarised along b, where the crystal conducts best. That polarisation's ε₁ first rises through zero at 2.86 eV, but with an ε₂ of 3.7 that is too damped to count as a plasmon. With such a loss a zero counts only if its width is under a fifth of its energy, and this one's width is more than that energy. The lowest zero that is sharp, or has little loss, is the plasmon at 7.44 eV. By axis, the lowest plasmons are: 6.87 eV (a zero at 0.19 eV is too damped) along a, 7.44 eV (a zero at 2.86 eV is too damped) along b and 6.83 eV (a zero at 0.11 eV is too damped) along c.", "Up to 8 eV, the mean ε₂ of the transitions between bands has a local peak of 3.9 at 3.2 eV. For light polarised along b, the ε₂ of the transitions between bands is already over 1 at 0.3 eV, the lowest energy that is looked at, so no onset is given. A clear window, in which it stays under 1 just above the plasmon, is looked for only where the plasmon lies under 5 eV.", "At 633 nm, depending on the polarisation, it reflects 70% along a, 70% along b and 72% along c, a contrast of 2 points.", "Between 0.5 and 5 eV, a small sphere of it in water absorbs with its most prominent peak at 2.56 eV, where its cross-section for each volume is 82 μm² per μm³ and ε is −3.2 + 2.9i for the polarisation that absorbs most. The sphere's plasmon needs ε₁ near −3.5 and a small ε₂.", "From 3.46 eV to 3.91 eV, ε₁ is negative for one polarisation and positive for another, and that is the widest of several such stretches. But to count as hyperbolic it has to be larger in size than ε₂ in both, and no such range is 0.05 eV wide. Within that stretch it comes nearest at 3.64 eV, where ε is −1.2 + 3.6i along a, 0.85 + 3.7i along b and −1.2 + 4.0i along c."]}, "run_times": {"this_property": ["r²SCAN single point with independent-particle optics (9 atoms, 192 k-points, 173 bands, k·p interpolation between the k-points): 3.0 min on 4 vCPUs (AMD EPYC)."]}}